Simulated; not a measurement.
{"formula": "La5Sn3", "space_group": "P6_3/mcm", "property": "plasma frequency and Fermi velocity", "method": {"name": "r²SCAN", "program": "The DFT code and BoltzTraP2 26.3.1", "known_error": "In our tests on 28 metals, its plasma frequencies missed the measured ones by 13% in the median and were mostly too high, most of all in the magnets Fe and FeSn, at 1.7 and 2.6 times the measured."}, "notes": ["BoltzTraP2 interpolated the bands from 560 irreducible k-points. The sums over the Fermi surface are at 300 K, without spin–orbit coupling. The plasma frequency is Drude's, unscreened. All electrons are taken to have one mean free path λ, which isn't calculated. Correlations that make electrons heavier are left out.", "These are the figures of the magnetic order that is given, and can change much with that order.", "The remaining notes are on the crystal's structure and ground state.", "r²SCAN can give a metal moments that are too large, or that the real one lacks, and can choose the wrong order."], "structure": {"cell": {"a": 9.624, "c": 6.936}, "sites": [["La", "4d", "1/3", "2/3", 0], ["La", "6g", 0.2619, 0, 0.25], ["Sn", "6g", 0.6167, 0, 0.25]], "relaxed_in": "r²SCAN", "starting_structure": "a calculated one from the Materials Project"}, "values": {"plasma_frequency_eV": 1.62, "rms_fermi_velocity_1e5_m_per_s": 2.52, "resistivity_times_mean_free_path_1e-16_ohm_m2": 51.0, "lowest_plasma_frequency_eV": 1.04, "highest_plasma_frequency_eV": 2.38, "resistivity_times_mean_free_path_along_best_axis_1e-16_ohm_m2": 24.3, "resistivity_times_mean_free_path_along_worst_axis_1e-16_ohm_m2": 113, "spin_polarisation_of_current_percent": 76}, "ground_state": {"method": "r²SCAN", "program": "dft", "energy_above_hull_meV_per_atom": 0, "magnetic_order": "ferromagnetic"}, "notes_on_the_results": {"notes": ["The plasma frequency is 1.04 eV in the ab plane and 2.38 along c, with a root mean square of 1.62.", "The resistivity times λ is 113 × 10⁻¹⁶ Ω m² in the ab plane and 24.3 along c, with a harmonic mean of 51.0.", "The mean plasma frequency is 1.52 eV for the majority spin and 0.56 eV for the minority spin, which add in squares. In these sums the two spins have 0.46 and 0.09 states per eV and atom, with root-mean-square velocities of 2.60 and 2.10 × 10⁵ m/s. With one relaxation time, the current's spin polarisation is 76%, in favour of the majority spin."]}, "run_times": {"this_property": ["r²SCAN single point with band energies, 9 runs (16 atoms, 200 k-points, spin-polarised): from 42 s (bands at 20 k-points) to 2.9 min (bands at 560 k-points) on 16 vCPUs (AMD EPYC), summing to 17 min.", "BoltzTraP2, band interpolation and Boltzmann transport, 5 runs (16 atoms): from 4 s (21 bands, 20 irreducible k-points) to 21 s (22 bands, 560 irreducible k-points) on 4 vCPUs (AMD EPYC), summing to 38 s.", "Together these used 4.5 vCPU-hours."]}}